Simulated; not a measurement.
{"formula": "La10Al4Ge11", "space_group": "C2/m", "property": "relaxed structure and formation energy", "method": {"name": "r²SCAN", "program": "dft", "known_error": "On alloys and other crystals with few anions or none in our tests, it missed measured formation enthalpies by 0.05 eV per atom and volumes by 1.5% on average. Its competing phases and elements may have used any of our builds. Put on one zero, their energies agreed within 0.13 meV per atom in nine of ten, but about one magnetic run in fifty ended in another state."}, "notes": ["A learned potential took the relaxation's first steps, and DFT finished it. No distortion of lower symmetry was looked for, except any that an order of spins or orbitals brings, so the crystal may be unstable against one.", "The hull is built from a list of measured and predicted phases of these elements, in the same method. Most of those were relaxed by a learned potential and then loosely by DFT, which in a few left the potential's cell as it was.", "The states at the Fermi level are averaged over about 0.1 eV.", "A label such as La1 counts that element's sites, in the structure's order.", "The formation energy is relative to double hcp La, fcc Al and diamond Ge.", "Our list of phases has no other structure of this formula, so none was compared."], "caution": "Some of these results are doubtful; see the notes after them.", "structure": {"cell": {"a": 11.198, "b": 4.294, "c": 26.262, "beta": 101.67}, "sites": [["La", "4i", 0.0923, 0, 0.1431], ["La", "4i", 0.1264, 0, 0.4584], ["La", "4i", 0.263, 0, 0.7407], ["La", "4i", 0.3479, 0, 0.0562], ["La", "4i", 0.4824, 0, 0.3423], ["Al", "4i", 0.1943, 0, 0.6], ["Al", "4i", 0.4116, 0, 0.2021], ["Ge", "2a", 0, 0, 0], ["Ge", "4i", 0.0237, 0, 0.2563], ["Ge", "4i", 0.1909, 0, 0.8537], ["Ge", "4i", 0.1973, 0, 0.3459], ["Ge", "4i", 0.3632, 0, 0.9384], ["Ge", "4i", 0.411, 0, 0.455]], "relaxed_in": "r²SCAN", "before_relaxation": {"source": "a guess, made by putting other elements into another crystal's structure, and relaxing or resizing it with learned potentials", "space_group": "C2/m", "cell": {"a": 11.137, "b": 4.291, "c": 26.13, "beta": 101.44}, "sites": [["La", "4i", 0.0985, 0, 0.1444], ["La", "4i", 0.1267, 0, 0.4586], ["La", "4i", 0.262, 0, 0.7404], ["La", "4i", 0.3499, 0, 0.0571], ["La", "4i", 0.4833, 0, 0.3425], ["Al", "4i", 0.1949, 0, 0.5996], ["Al", "4i", 0.4162, 0, 0.2021], ["Ge", "2a", 0, 0, 0], ["Ge", "4i", 0.0254, 0, 0.2572], ["Ge", "4i", 0.1873, 0, 0.8539], ["Ge", "4i", 0.1963, 0, 0.3451], ["Ge", "4i", 0.3623, 0, 0.9388], ["Ge", "4i", 0.4136, 0, 0.456]]}}, "values": {"formation_energy_eV_per_atom": -0.789, "energy_above_hull_meV_per_atom": 72, "cohesive_energy_eV_per_atom": 4.64, "band_gap_eV": 0.0, "states_at_fermi_level_per_eV_per_atom": 0.43, "unenhanced_sommerfeld_coefficient_mJ_per_K2_per_mol_of_atoms": 1.01, "density_g_per_cm3": 6.16, "volume_Å3_per_atom": 24.74, "magnetic_order": "ferromagnetic", "kind_of_order_is_decided_in_this_method": false, "net_moment_μB_per_formula_unit": 1.89, "dimensions_of_bonding": 3, "is_polar": false, "nearest_neighbours_Å": {"Ge–Ge": 2.63, "Al–Ge": 2.72, "La–Ge": 3.13}, "neighbours": {"La1": "7 Ge (6 at 3.14 to 3.23 and 1 at 3.69 Å), 3 Al (2 at 3.52 and 1 at 3.60 Å) and 5 La (2 at 3.81, 2 at 3.85 and 1 at 4.01 Å)", "La2, La3 and La5": "6 Ge at 3.20 to 3.23 Å, 4 Al at 3.45 to 3.65 Å and 5 La at 3.81 to 3.92 Å", "La4": "8 Ge at 3.13 to 3.29 Å, 1 Al at 3.75 Å and 5 La (2 at 3.85, 2 at 3.94 and 1 at 4.01 Å) [1 more Ge at 3.88 Å]", "Al1 and Al2": "4 Ge at 2.72 to 2.74 Å and 8 La at 3.45 to 3.75 Å", "Ge1": "4 Ge at 2.93 Å and 6 La (4 at 3.27 and 2 at 3.69 Å) [2 more La at 3.88 Å]", "Ge2, Ge3, Ge4 and Ge6": "1 Ge at 2.63 to 2.76 Å, 2 Al at 2.72 to 2.74 Å and 6 La at 3.19 to 3.29 Å", "Ge5": "3 Ge (1 at 2.63 and 2 at 2.93 Å) and 6 La at 3.13 to 3.22 Å"}, "lowest_mixture_of_other_formulas": [{"formula": "LaAlGe", "space_group": "I4_1md", "share_of_atoms": 0.48, "formation_energy_eV_per_atom": -0.803, "structure_is_from": "the Materials Project"}, {"formula": "LaGe", "space_group": "Cmcm", "share_of_atoms": 0.36, "formation_energy_eV_per_atom": -0.942, "structure_is_from": "the Materials Project"}, {"formula": "La3Ge5", "space_group": "Fdd2", "share_of_atoms": 0.16, "formation_energy_eV_per_atom": -0.855, "structure_is_from": "the Materials Project"}], "energy_above_that_mixture_meV_per_atom": 72}, "notes_on_the_results": {"notes": ["A rougher run with slight opposed spins ended close enough in energy to parallel spins that those may not be the lowest, so the kind of order isn't decided.", "The relaxed crystal is itself among the listed phases, one built by analogy with a form of Lu₁₀Al₄Ge₁₁.", "DFT often gives a metal weak moments that the real one lacks, so this one's may not be real."]}, "run_times": {"relaxation_and_ground_state": ["The learned potential PET-MAD, first guess at the structure, which DFT may not use (25 atoms): 21 s on 4 vCPUs (AMD EPYC).", "r²SCAN single point, 13 runs: from 16 s (25 atoms, 60 k-points, light settings) to 3.4 min (25 atoms, 192 k-points, spin-polarised) on 16 vCPUs, summing to 16 min.", "r²SCAN relaxation, 4 runs (25 atoms): from 55 s (80 k-points, 5 steps) to 7.0 min (192 k-points, spin-polarised, 4 steps) on 16 vCPUs (Intel Xeon), summing to 13 min.", "r²SCAN single point with band energies (25 atoms, 192 k-points, bands at 128 k-points, spin-polarised): 7.2 min on 16 vCPUs (Intel Xeon).", "Together these used 9.8 vCPU-hours."]}}